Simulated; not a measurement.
{"formula": "RbIO4", "space_group": "I4_1/a", "property": "doping limits", "method": {"name": "r²SCAN supercells of the charged native defects, at one k-point, corrected for their size, and set against HSE06's band edges", "program": "VASP 6.6.1, with our DFT code for the band edges and the permittivity, and pydefect 0.10.1 for the correction", "known_error": "Where two crystals' limits differed by 0.75 eV or more, the one with the lower value had reached the higher measured carrier density in 26 of 26 p-type pairs, mostly against three oxides, and 36 of 47 n-type ones, and in wide gaps the limits can be too hopeful by 0.7 eV or more."}, "notes": ["The limits are from vacancies of Rb, I and O; the vacancy of a whole IO₄ ion; interstitial Rb, I and O; the antisites O on Rb, O on I, Rb on O, I on O and I on Rb. Net charges are in brackets, with any spin. With its electrons paired, each is taken at its usual charges, or, if it has none, at growing charges of both signs, up to one that is too great for it, and beyond 4 only as far as its ions' full charges lead. Unpaired electrons are tried where one of those states has a level for them. A listed state needn't be the defect's stable one anywhere in the gap, and at a high charge may include carriers that the host traps beside it. No molecular ion was calculated as an interstitial. The supercell has 60 atoms, and its images lie 11.4 Å apart. There, at one mean-value k-point, away from Γ, VASP relaxed 58 defect structures with PBEsol, and then, with r²SCAN, each defect's best at each charge that it held. A relaxation stops, often at its first step in the second functional, once it is predicted to gain under 4 meV more in the first or 8 meV in the second, and that gain is counted. One that runs out of steps may have up to 50 meV left. The size correction (after Kumagai and Oba) uses a static permittivity of 4.9 to 5.6 by axis.", "A limit is the Fermi level at which the first of these native defects costs nothing, and says nothing of whether a dopant dissolves or is shallow. The growth may be as rich in I as the element is at 0 K, and isn't limited by the hot gas.", "The remaining notes are on the crystal's structure and ground state.", "The gap in r²SCAN is typically 20 to 30% too narrow, by our tests."], "caution": "Some of these results are doubtful; see the notes after them.", "values": {"host_band_gap_eV": 4.57, "p_type_limit_above_valence_band_eV": 2.32, "n_type_limit_below_conduction_band_eV": null, "growth_for_these_limits": "the one that needs the least gas", "are_only_lower_bounds": true}, "structure": {"origin_choice": 2, "cell": {"a": 5.954, "c": 12.894}, "sites": [["Rb", "4a", 0, 0.25, 0.125], ["I", "4b", 0, 0.25, 0.625], ["O", "16f", 0.1263, 0.0386, 0.7027]], "relaxed_in": "r²SCAN", "starting_structure": "a measured one from the Crystallography Open Database"}, "ground_state": {"method": "r²SCAN", "program": "our DFT code", "energy_above_hull_meV_per_atom": 93, "magnetic_order": "none"}, "notes_on_the_results": {"notes": ["Aligned by the mean electrostatic potential, HSE06's valence-band top lies 0.85 eV below r²SCAN's, and its conduction-band bottom 0.45 eV above r²SCAN's, whose gap is 3.27 eV with the supercell's settings. These values leave out spin–orbit coupling, which hardly changes the ground state's gap. The chemical potentials are bounded by the crystal's competing phases, calculated in our DFT code with r²SCAN at 0 K, and by O₂ at 1000 K and 1 bar, with free energies from CODATA and the NIST-JANAF tables. Any lower form of its own formula is ignored. These energies put the crystal 88 meV per atom above its competing phases of other formulas, so it is taken as level with them, which narrows the chemical potentials' range or fixes them. No growth is in equilibrium with so unstable a crystal. Its own atoms' chemical potentials are on average 0.09 eV higher than those that are used, and one element's may be many times that, which could shift a limit either way.", "p-type limit: 2.32 eV, counted from the valence-band top into the gap. With the Fermi level there, the IO₄ vacancy (+) costs nothing. This is with chemical potentials, counted from the elements at 0 K, of −4.25 eV for Rb, −0.77 eV for I and 0.00 eV for O, in equilibrium with solid RbIO₃ from the Materials Project and solid I₂O₅ from the Materials Project. By these energies the crystal can't form from O₂ at 1000 K and 1 bar (−1.10 eV for O), so the growth that needs the least of that gas is taken, whether or not it is the best. For p-type doping it is usually the worst.", "In that growth, with the Fermi level at the valence-band top, the formation energies, in the order in which the donors would pin it, are −2.32 eV for the IO₄ vacancy (+), −1.17 eV for the O vacancy (+, spin 1/2), −1.00 eV for Rb on O (2+, spin 1/2), −0.38 eV for Rb on O (+), −0.17 eV for interstitial Rb (+), 0.83 eV for I on O (+), 2.19 eV for O on Rb (2+, spin 1/2), 1.71 eV for O on Rb (+) and 6.30 eV for O on I (+, spin 1). Where a defect costs more at a greater charge, by these energies it never takes that charge with the Fermi level in the gap. For interstitial I (7+), O on Rb (3+), O on I (3+), a lower form of I on O (+), I on O (3+), I on O (5+), I on O (7+), I on O (2+) and I on Rb (6+) there is only a rough estimate from PBEsol, by which each would pin the Fermi level later. Around the IO₄ vacancy (+), its 8 nearest Rb (at first 4.21 to 4.39 Å away) move about 0.05 Å outwards, and its 4 nearest I (at first 4.39 Å away) move by under 0.05 Å on average, counted from where the ion's middle was.", "n-type limit: not settled, since a calculation gave no energy for the I vacancy (7−) and the whole cell rearranged around O on I (3−), which might pin first. The structures that did settle put it at −0.06 eV or more, counted from the conduction-band bottom into the gap. Only with the Fermi level at that value would interstitial O (2−) cost nothing. This is with chemical potentials, counted from the elements at 0 K, of −3.22 eV for Rb, −1.81 eV for I and 0.00 eV for O, in equilibrium with solid RbIO₃ from the Materials Project and solid Rb₄I₂O₉ (structure by analogy). By these energies the crystal can't form from O₂ at 1000 K and 1 bar (−1.10 eV for O), so the growth that needs the least of that gas is taken, whether or not it is the best. For p-type doping it is usually the worst.", "In that growth, with the Fermi level at the conduction-band bottom, the formation energies, in the order in which the acceptors would pin it, are 0.11 eV for interstitial O (2−), 0.38 eV for O on Rb (−, spin 1), 0.39 eV for the Rb vacancy (−), 1.01 eV for O on Rb (2−, spin 1/2), 0.63 eV for interstitial O (−, spin 1/2), 2.38 eV for O on Rb (3−), 2.46 eV for I on O (−) and 5.37 eV for O on I (−). Where a defect costs more at a greater charge, by these energies it never takes that charge with the Fermi level in the gap. For O on I (5−), O on I (7−) and I on O (3−) there is only a rough estimate from PBEsol, by which each would pin the Fermi level later. Interstitial O (2−) has 1 I at 1.82 Å, and one O atom has moved 1.1 Å away from it.", "HSE06 often falls short in a gap this wide. DD-RSH-CAM, a hybrid whose exact exchange follows the crystal's screening in r²SCAN, puts the band edges 7.8 eV apart, by our DFT code and without spin–orbit coupling. In oxides that is often 0.5 eV or more too wide. With its edges in place of HSE06's, the same defects would give a p-type limit of 4.39 eV. That can't be trusted across so large a difference, but the limits from HSE06 are probably too hopeful.", "The O vacancy (2+), O on I (2+) and Rb on O (3+) are left out, since each doesn't hold that charge here, and takes electrons from the valence band or from distant atoms. Rb on O (−) is left out, since it doesn't hold that charge here, and gives electrons to the conduction band or to distant atoms. Whether a defect holds a charge was tested only in PBEsol or r²SCAN, so a state that is left out might be held with the Fermi level between r²SCAN's band edge and HSE06's. One of the runs for each of O on Rb (3+), O on I (7−) and I on O (3−) gave no usable energy, so a cheaper form may have been missed. A hole or an electron in a wide orbital that is made of a band's own states is taken to move with that band's edge from r²SCAN to HSE06. The formation energies above include that change, which is 0.85 eV for O on Rb (2+, spin 1/2)."]}, "run_times": {"this_property": ["Our DFT code, r²SCAN single point (12 atoms, 36 k-points): 10 s on 4 vCPUs (Intel Xeon).", "Our DFT code, HSE06 single point with band energies (12 atoms, 32 k-points, bands at 1 k-point): 41 s on 16 vCPUs (Intel Xeon).", "Our DFT code, r²SCAN single point with band energies (12 atoms, 75 k-points, bands at 4 k-points): 18 s on 4 vCPUs (Intel Xeon).", "Our DFT code, r²SCAN DFPT Γ-point phonons, permittivity and Born charges with their ground state (12 atoms, 36 k-points, further k-points of its own for the field's response): 31 s on 16 vCPUs (Intel Xeon).", "pydefect, finite-size charge corrections, 73 runs: 2 to 3 s each on 4 vCPUs, summing to 2.5 min.", "Our DFT code, r²SCAN DFPT permittivity and Born charges with their ground state (12 atoms, 36 k-points, further k-points of its own for the field's response): 13 s on 16 vCPUs (AMD EPYC).", "Our DFT code, RPA@r²SCAN dielectric matrix at one q-point with its ground state (12 atoms, 4 k-points, 954 empty bands, 150 eV screening cutoff): 48 s on 16 vCPUs (Intel Xeon).", "Our DFT code, DD-RSH-CAM single point (12 atoms, 32 k-points): 21 s on 16 vCPUs (AMD EPYC).", "Our DFT code, DD-RSH-CAM's screened stand-in single point with band energies (12 atoms, 32 k-points, bands at 1 k-point): 43 s on 16 vCPUs (Intel Xeon).", "Its runs, timed or not, include those on the perfect crystal, and any on an element, but not those behind its hull of competing phases."]}}